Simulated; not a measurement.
{"formula": "CaLa4Zn5", "space_group": "P4/mmm", "property": "relaxed structure and formation energy", "method": {"name": "r²SCAN", "program": "dft", "known_error": "On alloys and other crystals with few anions or none in our tests, it missed measured formation enthalpies by 0.05 eV per atom and volumes by 1.5% on average. Its competing phases and elements may have used any of our builds. Put on one zero, their energies agreed within 0.13 meV per atom in nine of ten, but about one magnetic run in fifty ended in another state."}, "notes": ["A learned potential took the relaxation's first steps, and DFT finished it. No distortion of lower symmetry was looked for, except any that an order of spins or orbitals brings, so the crystal may be unstable against one.", "The hull is built from a list of measured and predicted phases of these elements, in the same method. Most of those were relaxed by a learned potential and then loosely by DFT, which in a few left the potential's cell as it was.", "The states at the Fermi level are averaged over about 0.1 eV.", "A label such as La1 counts that element's sites, in the structure's order.", "The formation energy is relative to fcc Ca, double hcp La and hcp Zn.", "Our list of phases has no other structure of this formula, so none was compared."], "caution": "Some of these results are doubtful; see the notes after them.", "values": {"formation_energy_eV_per_atom": -0.313, "energy_above_hull_meV_per_atom": 13, "cohesive_energy_eV_per_atom": 2.83, "band_gap_eV": 0.0, "states_at_fermi_level_per_eV_per_atom": 0.77, "unenhanced_sommerfeld_coefficient_mJ_per_K2_per_mol_of_atoms": 1.81, "density_g_per_cm3": 5.87, "volume_Å3_per_atom": 26.09, "magnetic_order": "ferrimagnetic", "kind_of_order_is_decided_in_this_method": false, "net_moment_μB_per_formula_unit": 0.04, "dimensions_of_bonding": 3, "is_polar": false, "nearest_neighbours_Å": {"Ca–Zn": 3.22, "La–Zn": 3.23}, "neighbours": {"Ca": "8 Zn at 3.22 Å, 2 La at 3.70 Å and 4 Ca at 3.74 Å", "La1": "8 Zn (4 at 3.24 and 4 at 3.25 Å), 1 Ca at 3.70 Å and 5 La at 3.74 Å", "La2": "8 Zn (4 at 3.23 and 4 at 3.25 Å) and 6 La (5 at 3.74 and 1 at 3.80 Å)", "Zn1": "8 La at 3.25 Å", "Zn2": "4 Ca at 3.22 Å and 4 La at 3.24 Å", "Zn3": "8 La (4 at 3.23 and 4 at 3.25 Å) [cube]"}, "shortest_distances_of_other_pairs_Å": {"Zn–Zn": 3.67}, "lowest_mixture_of_other_formulas": [{"formula": "LaZn", "space_group": "Pm-3m", "share_of_atoms": 0.6, "formation_energy_eV_per_atom": -0.329, "structure_is_from": "the Materials Project"}, {"formula": "CaLaZn2", "space_group": "Fm-3m", "share_of_atoms": 0.4, "formation_energy_eV_per_atom": -0.322, "structure_is_from": "the Materials Project"}], "energy_above_that_mixture_meV_per_atom": 13}, "structure": {"cell": {"a": 3.737, "c": 18.68}, "sites": [["Ca", "1a", 0, 0, 0], ["La", "2g", 0, 0, 0.1981], ["La", "2g", 0, 0, 0.3983], ["Zn", "1d", 0.5, 0.5, 0.5], ["Zn", "2h", 0.5, 0.5, 0.0981], ["Zn", "2h", 0.5, 0.5, 0.299]], "relaxed_in": "r²SCAN", "before_relaxation": {"source": "a calculated one from the Alexandria database", "space_group": "P4/mmm", "cell": {"a": 3.756, "c": 18.691}, "sites": [["Ca", "1a", 0, 0, 0], ["La", "2g", 0, 0, 0.1986], ["La", "2g", 0, 0, 0.3986], ["Zn", "1d", 0.5, 0.5, 0.5], ["Zn", "2h", 0.5, 0.5, 0.0992], ["Zn", "2h", 0.5, 0.5, 0.2995]]}}, "notes_on_the_results": {"notes": ["The relaxed crystal is itself among the listed phases, one from Alexandria.", "The magnetic order is undecided, since the lowest states are too close to rank with confidence. DFT often gives a metal weak moments that the real one lacks, so this one's may not be real."]}, "run_times": {"relaxation_and_ground_state": ["The learned potential PET-MAD, first guess at the structure, which DFT may not use (10 atoms): 10 s on 4 vCPUs (AMD EPYC).", "r²SCAN single point, 8 runs (10 atoms): from 16 s (36 k-points, spin-polarised) to 94 s (256 k-points, spin-polarised, light settings) on 4 vCPUs (AMD EPYC), summing to 4.5 min.", "r²SCAN single point, 3 runs (spin-polarised): from 8 s (20 atoms, 128 k-points, light settings) to 22 s (10 atoms, 507 k-points) on 16 vCPUs (AMD EPYC), summing to 46 s.", "r²SCAN relaxation (10 atoms, 144 k-points, spin-polarised, 4 steps): 20 s on 16 vCPUs (AMD EPYC).", "r²SCAN single point with band energies (10 atoms, 507 k-points, bands at 100 k-points, spin-polarised): 38 s on 16 vCPUs (AMD EPYC).", "Together these used 46 vCPU-minutes."]}}